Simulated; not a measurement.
{"formula": "ScInS3", "space_group": "Cmc2_1", "property": "point defect", "of": {"defect": "In vacancy"}, "method": {"name": "HSE06 supercell at one k-point, with the atoms held where r²SCAN+rVV10 left them after a search in PBEsol, and corrected for its size", "program": "VASP 6.6.1, with our DFT code for the band gap and the permittivities, and pydefect 0.10.1 for the correction"}, "notes": ["Charges from +3 to −3 were calculated, in a supercell of 50 atoms whose images lie 10.0 Å apart. There, at one mean-value k-point, away from Γ, VASP relaxed 51 defect structures with PBEsol, and then, with r²SCAN+rVV10, the best at each charge that the defect held. A relaxation stops, often at its first step in the second functional, once it is predicted to gain under 4 meV more in the first or 8 meV in the second, and that gain is counted. One that runs out of steps may have up to 50 meV left. The size correction (after Kumagai and Oba) uses a static permittivity of 7.9 to 15.0 by axis.", "The remaining notes are on the crystal's structure and ground state.", "The gap in r²SCAN+rVV10 is typically 20 to 30% too narrow, by our tests."], "caution": "Some of these results are doubtful; see the notes after them.", "structure": {"cell": {"a": 3.87, "b": 19.009, "c": 6.332}, "sites": [["Sc", "4a", 0, 0.1698, 0], ["In", "4a", 0, 0.3897, 0.0615], ["S", "4a", 0, 0.0602, 0.7466], ["S", "4a", 0, 0.2738, 0.2669], ["S", "4a", 0, 0.3924, 0.682]], "relaxed_in": "r²SCAN+rVV10", "starting_structure": "a calculated one from the Alexandria database"}, "values": {"stable_charges": null, "transition_levels": null}, "ground_state": {"method": "r²SCAN+rVV10", "program": "our DFT code", "energy_above_hull_meV_per_atom": 52, "magnetic_order": "none"}, "notes_on_the_results": {"notes": ["VASP then ran HSE06 on seven of the defect's structures and on the perfect cell, with the atoms held. Those are the states that were stable in r²SCAN or might become so, and the hybrid hasn't tested any other charge. The valence-band top is the perfect cell's highest level, moved by r²SCAN's step from its k-point to the true top, and the gap of 2.7 eV is HSE06's by our DFT code.", "Its levels in HSE06 aren't settled, since not every run finished soundly.", "Counting from the valence-band top, the study from r²SCAN+rVV10's energies, in the same gap, has (+3/+2) at 0.10 eV; (+2/+1) at 0.20 eV; (+1/−1) at 1.04 eV; (−1/−3) at 1.45 eV.", "These further numbers aren't settled. By HSE06's own states, at +3, +2, +1, −1, −2 and −3, (+3/+1) lies 0.19 eV above the valence-band top, (+1/−1) lies 1.19 eV above the valence-band top and (−1/−3) lies 1.06 eV below the conduction-band bottom."], "on_the_method": {"known_error": "This sort of defect wasn't checked systematically, but donors' levels deeper than 0.1 eV were 0.3 eV from measured ones on average, and anion vacancies' 0.5 eV."}}, "run_times": {"this_property": ["Our DFT code, r²SCAN single point, 2 runs (10 atoms): 6 s (36 k-points) and 12 s (200 k-points) on 4 vCPUs (AMD EPYC).", "Our DFT code, r²SCAN single point with band energies, 2 runs (10 atoms, 36 k-points): 6 s (bands at 14 k-points) and 23 s (bands at 62 k-points) on 4 vCPUs (AMD EPYC).", "Our DFT code, HSE06 single point with band energies (10 atoms, 36 k-points, bands at 1 k-point): 43 s on 16 vCPUs (AMD EPYC).", "Our DFT code, r²SCAN single point with band energies (10 atoms, 135 k-points, bands at 4 k-points): 14 s on 4 vCPUs (AMD EPYC).", "Our DFT code, r²SCAN DFPT Γ-point phonons, permittivity and Born charges with their ground state (10 atoms, 60 k-points, further k-points of its own for the field's response): 54 s on 16 vCPUs (AMD EPYC).", "pydefect, finite-size charge corrections, 60 runs: 2 to 4 s each on 4 vCPUs (AMD EPYC), summing to 2.8 min.", "Its runs, timed or not, include those on the perfect crystal, and the semilocal search for the defect's structures."]}}